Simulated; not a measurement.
{"formula": "Rb3NiPu2O9", "space_group": "P-3m1", "property": "effective masses", "method": {"name": "r²SCAN+U without spin–orbit coupling or phonons, as the bare bands' conductivity masses, averaged over each edge's carriers at 300 K", "program": "The DFT code and BoltzTraP2 26.3.1", "known_error": "Our tests don't cover masses that fail their checks, or that are from a gap under 0.1 eV."}, "notes": ["Values are capped at 50 mₑ. A heavier mass is only rough, and the interpolation's noise can make it far too light.", "The magnetic cell is 4 times as large as the crystal's primitive cell. That folds the bands, so the next band can be the same one, brought from another wavevector.", "These masses can depend strongly on the U, and with the same U two codes differed by a quarter in one of our tests. Real carriers in such a crystal may hop as small polarons, which are left out.", "In reality an actinide's 5f bands are much changed by spin–orbit coupling and by correlation, which are left out, so the figures for any edge that is made of them are only a rough guide.", "The remaining notes are on the crystal's structure and ground state.", "A partly filled 5f shell has several states in r²SCAN, and a calculation can end in one that is up to 0.1 eV per atom above the lowest, with another gap and another ranking of the magnetic orders.", "r²SCAN puts the filled 5f levels of plutonium too high and the empty ones too low, so the real gap may be much wider than r²SCAN's, as it was by 1.5 to 2 eV in our tests of three dioxides.", "r²SCAN+U can choose the wrong magnetic order, or give one to a crystal that really has none."], "caution": "Some of these results are doubtful; see the notes after them.", "values": {"electron_mass_mₑ": null, "hole_mass_mₑ": null}, "structure": {"cell": {"a": 5.892, "c": 7.245}, "sites": [["Rb", "1a", 0, 0, 0], ["Rb", "2d", "1/3", "2/3", 0.3396], ["Ni", "1b", 0, 0, 0.5], ["Pu", "2d", "1/3", "2/3", 0.8228], ["O", "3e", 0.5, 0, 0], ["O", "6i", 0.1717, 0.8283, 0.6715]], "relaxed_in": "r²SCAN+U (U = 2.4 eV on Ni)", "starting_structure": "a calculated one from the Alexandria database"}, "ground_state": {"method": "r²SCAN+U", "program": "dft", "energy_above_hull_meV_per_atom": 104, "magnetic_order": "ferromagnetic"}, "notes_on_the_results": {"notes": ["Carrier masses, by BoltzTraP2 on the DFT code's bands in r²SCAN+U without spin–orbit coupling, whose gap is 0.08 eV. They are averaged over the carriers in all of a band edge's valleys at 300 K, with one relaxation time, and over magnetic domains. The figures in these notes are only a guide, and aren't given as values.", "Electrons: 5.73 mₑ in the ab plane and 7.30 along c, with a harmonic mean of 6.17. Their density-of-states mass, that of one band with both spins which would hold as many carriers as all their valleys do, is 2.55 mₑ. At the edge's own wavevector, the next band of its spin lies 0.14 eV higher. Among the states within 0.1 eV of the edge, that vertical distance falls to zero. The other spin's edge lies about 0.74 eV higher.", "Holes: 14.6 mₑ in the ab plane and 410 along c, with a harmonic mean of 21.6. Their density-of-states mass, that of one band with both spins which would hold as many carriers as all their valleys do, is 6.21 mₑ. At the edge's own wavevector, the next band of its spin lies 0.07 eV lower. Among the states within 0.1 eV of the edge, that vertical distance falls to zero. The other spin's edge lies about 0.95 eV lower.", "With a gap under 0.1 eV the masses are unsure, since a slight error in the levels could close it, or change a light mass greatly.", "The remaining notes are on the crystal's structure and ground state.", "The ground state's moments on plutonium are the spins alone, without the orbital moments that spin–orbit coupling brings. The real moments on plutonium, and their order, may be quite different, or they may vanish.", "A distortion to a lower symmetry strains the crystal by up to 0.4% and shifts atoms by up to 0.09 Å, which is averaged out in the structure that is given."]}, "run_times": {"this_property": ["r²SCAN+U single point with band energies, 6 runs (60 atoms, 120 k-points, spin-polarised): from 15 min (bands at 114 k-points) to 26 min (bands at 160 k-points) on 16 vCPUs, summing to 2.2 h.", "BoltzTraP2, band interpolation and Boltzmann transport (60 atoms, 11 bands, 102 irreducible k-points): 4 s on 4 vCPUs (AMD EPYC).", "Together these used 35 vCPU-hours."]}}